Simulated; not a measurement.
{"formula": "Ba3Pd4Zn2In2", "space_group": "P-3m1", "property": "Bader charges", "method": {"name": "r²SCAN, with Bader's analysis of the density", "program": "our DFT code", "known_error": "In our tests on over 100 crystals, our DFT code's and VASP's mean charges of an element differed by 0.01 e in the median, and by about 0.3 e at most, in perchlorates, where our DFT code's match a calculation with all the electrons."}, "notes": ["Sites are numbered by element in the order of the structure's list, and are given only where an element's atoms differ by 0.05 e or more.", "A Bader charge is not an oxidation state: in a salt it's usually smaller, and in an alloy it also counts how the atoms share the space.", "Our own script averages the atoms' charges, and gives any maximum of the density on a bond between two like atoms of a non-metal or metalloid to those atoms.", "Electrons between the atoms, as in an electride, count as an atom's unless the density has a maximum there."], "structure": {"cell": {"a": 4.529, "c": 16.588}, "sites": [["Ba", "1a", 0, 0, 0], ["Ba", "2c", 0, 0, 0.2752], ["Pd", "2d", "1/3", "2/3", 0.135], ["Pd", "2d", "1/3", "2/3", 0.6024], ["Zn", "2d", "1/3", "2/3", 0.8624], ["In", "2d", "1/3", "2/3", 0.4388]], "relaxed_in": "r²SCAN", "starting_structure": "a calculated one from the Alexandria database"}, "values": {"mean_charges_e": {"Ba": 1.23, "Pd": -1.04, "Zn": -0.13, "In": 0.37}, "charges_of_unlike_sites_e": {"Pd1": -1.07, "Pd2": -1.01}, "mean_basin_volumes_Å3": {"Ba": 28.0, "Pd": 29.3, "Zn": 22.0, "In": 24.6}}, "ground_state": {"method": "r²SCAN", "program": "our DFT code", "energy_above_hull_meV_per_atom": 118, "magnetic_order": "none"}, "run_times": {"this_property": ["Our DFT code, r²SCAN single point with Bader charges (11 atoms, 363 k-points): 42 s on 4 vCPUs (Intel Xeon)."]}}